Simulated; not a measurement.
{"material": "amorphous La₀.₆Ga₀.₄O₁.₅ on Si", "family": "amorphous insulators on silicon, germanium and other cubic channels", "design": {"channel": "Si", "host": "La", "guest": "Ga", "share": 0.4, "nitrogen": 0}, "what": "band alignment of amorphous La₀.₆Ga₀.₄O₁.₅ and Si(001), as the mean of 10 stacks", "method": "A stack is periodic, with two abrupt interfaces on Si(001), and has no native oxide, interlayer, hydrogen or fixed charge. The insulator has just enough extra anions to take the electrons of the faces' cut bonds. The insulator was melted and quenched between the faces by the learned potential PET-MAD, with every mass set to 25 u, under restraints that keep the channel whole, its back bonds free of anions, the anions apart and the film unpolarised. Then r²SCAN relaxed it for up to about eight steps at one k-point, with the channel's inner planes held, and lined up the two sides by the potentials at their atoms. The insulator's edges are medians over 6 cells of the glass alone, which PET-MAD quenched and r²SCAN relaxed. They are from PBE0 with 1/ε∞ of exact exchange, in one snapshot of PET-MAD's zero-point and 300 K vibrations. The channel's edges are HSE06's at r²SCAN's lattice, with the valence edge raised as spin–orbit coupling raises r²SCAN's. The code is our DFT code, but for the channel's lattice and spin–orbit shift and the glass's ε∞, which are VASP's. The optical permittivity is from r²SCAN in VASP.", "check_against_measurements": {"summary": "This method failed its check, against internal photoemission from one group on 12 channels and photoemission from seven groups on silicon. Between channels, a change in the insulator's conduction edge over the channel's valence edge was 0.68 eV off (root mean square), where 0.5 was allowed and predicting no change gives 0.70. A change of insulator was 0.69 eV off for electrons, against 0.64, and 0.87 for holes, against 0.92. Without silica, both were about twice as far off as predicting no change. Against internal photoemission, the conduction edges of insulators other than silica lay 0.5 eV too low on silicon, on average, and 0.5 eV too high on germanium. Barriers for holes were 0.7 eV too high on average, and Al₂O₃'s and HfO₂'s on silicon 0.9 to 2.3 eV too high. Nine of the alloy channels weren't compared, SiGe among them. The channel's gap, which the barrier for electrons subtracts, is unchecked, as are the density, the permittivity and the bonds.", "properties": {}}, "caveats": ["The potential feels no long-range field, and it sets where the ions near the interface end up, and so the interface's dipole. Melting eight pairs again in r²SCAN moved their mean barriers by up to 0.7 eV, and the standard errors leave that out.", "A stack has a gap if r²SCAN gives it over 0.3 eV at its one k-point. The others are averaged in, and the mean is unsound if they are the majority.", "By our own rule, a cell is partly crystallised if its cations' strongest Bragg peak is over half a perfect crystal's. Glassy ones have 0.15 to 0.4 of it, and some lie between.", "The hybrid's gaps of these glasses can miss those of real films by about 2 eV either way. Silica's is 9.9 eV against a measured 8.9 (Afanas'ev and Stesmans, 2000)."], "against_photoemission": "This very pair wasn't compared. In the check's AlLaO₃ on Si, the insulator's conduction edge over the channel's valence edge is within 0.1 eV of one group's measured value, and the barrier for holes is 0.36 eV above what follows from that group's gap of the insulator. In the check's LaLuO₃ on Si, the insulator's conduction edge over the channel's valence edge is 0.12 eV below one group's measured value, and the barrier for holes is 0.21 eV above what follows from that group's gap of the insulator. In the check's LaScO₃ on Si, the insulator's conduction edge over the channel's valence edge is 0.18 eV below one group's measured value, and the barrier for holes is within 0.1 eV of what follows from that group's gap of the insulator. This design may miss by another amount.", "percent_of_stacks_with_a_gap": 100.0, "channel_gap_ev": 1.117, "values": {"electron_barrier_ev": 1.257, "hole_barrier_ev": 2.986, "insulator_gap_ev": 5.359, "density_g_cm3": 5.566, "optical_permittivity": 3.756}, "standard_errors_of_sampling": {"electron_barrier_ev": 0.096, "hole_barrier_ev": 0.105, "insulator_gap_ev": 0.086, "density_g_cm3": 0.041, "optical_permittivity": 0.03}, "standard_deviation_between_stacks_ev": 0.268, "with_the_glass_edges_from": {"r2scan": {"electron_barrier_ev": 0.599, "hole_barrier_ev": 1.919}, "hse06": {"electron_barrier_ev": 0.915, "hole_barrier_ev": 2.608}, "dielectric_dependent_pbe0_at_rest": {"electron_barrier_ev": 1.298, "hole_barrier_ev": 3.092}}, "partly_crystallised_but_counted_with_the_rest": {"stacks": "0 of 10", "cells_of_the_glass": "0 of 6"}, "definitions": "The barrier for holes is the channel's valence edge less the insulator's, and that for electrons is the insulator's conduction edge less the channel's. By our own rule, the glass's valence edge passes over one filled level for every 20 anions, which in oxides usually puts it 0.2 to 0.7 eV under the highest, and with nitrogen can put it further. Its conduction edge passes over up to as many empty levels that are spread over fewer than ten atoms.", "run_times": ["r²SCAN and HSE06 on the channel's crystal in our DFT code (8 atoms): 26 s on 16 vCPUs (Intel Xeon).", "melt, quench and vibrations of the glass with PET-MAD, 6 runs (100 atoms): 925 to 2,149 s each on 4 vCPUs (AMD EPYC, Intel Xeon).", "r²SCAN relaxation of the glass in our DFT code, 6 runs (100 atoms): 144 to 600 s each on 16 vCPUs (AMD EPYC).", "levels of the glass in our DFT code, once with HSE06 and twice with dielectric-dependent PBE0, 6 runs (100 atoms): 343 to 1,923 s each on 16 vCPUs (AMD EPYC, Intel Xeon).", "melt and quench of the insulator on the channel with PET-MAD, 10 runs (214 atoms): 985 to 3,556 s each on 16 vCPUs (AMD EPYC).", "r²SCAN relaxation of the stack in our DFT code, 10 runs (214 atoms): 149 to 768 s each on 16 vCPUs (AMD EPYC, Intel Xeon)."]}